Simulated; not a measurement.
{"formula": "BeCN2", "space_group": "I-4m2", "property": "band gap", "method": {"name": "HSE06, without phonons or spin–orbit coupling, but for the values that name the coupling", "program": "dft"}, "notes": ["HSE06's band edges were sought on its k-mesh, at points where the ground state's bands lie at or near their edges, and where its own levels pointed to a narrower gap. So a place that symmetry doesn't fix is usually taken from those bands, and is only rough.", "Coordinates of k are in the reciprocal axes of the conventional cell."], "caution": "The crystal's structure or ground state is in some doubt; see the notes after the results.", "values": {"band_gap_eV": 5.01, "gap_type": "indirect", "valence_top_at": "zone-boundary point k = (0, 0, 1)", "conduction_bottom_at": "zone-boundary point k = (0.5, 0.5, 0)", "least_direct_gap_eV": 5.51, "least_direct_gap_at": "near k = (0.32, 0, 1)", "band_gap_with_spin_orbit_eV": 5.0}, "structure": {"cell": {"a": 2.97, "c": 8.571}, "sites": [["Be", "2a", 0, 0, 0], ["C", "2c", 0, 0.5, 0.25], ["N", "4f", 0, 0.5, 0.1076]], "relaxed_in": "r²SCAN", "starting_structure": "a calculated one from the Alexandria database"}, "ground_state": {"method": "r²SCAN", "program": "dft", "energy_above_hull_meV_per_atom": 57, "band_gap_eV": 4.13, "magnetic_order": "none"}, "notes_on_the_results": {"notes": ["The gap with spin–orbit coupling is HSE06's, less the 0.01 eV that the coupling takes from the gap in r²SCAN on this structure.", "The remaining notes are on the crystal's structure and ground state.", "The crystal lies 57 meV per atom above another structure of this formula, one from our own calculations in space group Cmc2_1."], "on_the_method": {"known_error": "In our tests on crystals other than halides to which it gave 4 to 6 eV, HSE06 missed 14 measured band gaps by 0.4 eV on average, nearly always too narrow, and 28 edges of absorption by as much, either way."}}, "run_times": {"this_property": ["HSE06 single point with band energies (4 atoms, 147 k-points, bands at 4 k-points): 7 s on 16 vCPUs (AMD EPYC).", "r²SCAN+SOC single point with band energies (4 atoms, 243 k-points, with a search for the band edges over many further k-points): 7 s on 4 vCPUs (AMD EPYC).", "Together these used 2.3 vCPU-minutes.", "Of these, the runs added for a study of the band edges with spin–orbit coupling (methods run: r²SCAN+SOC) used 28 vCPU-seconds.", "A calculation may also rest on runs that weren't added for it."]}}